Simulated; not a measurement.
{"formula": "Ta2Nb4Ga3C3", "space_group": "C2/c", "property": "electric field gradients and quadrupole couplings", "method": {"name": "r²SCAN", "program": "dft", "known_error": "In our tests on 74 crystals, 83 quadrupole couplings of various elements lay typically 10% from the measured ones, and within 25% four times in five, though small ones can be far off."}, "notes": ["The gradients are for atoms at rest. Vzz is the tensor's principal value of largest size. A coupling is the size of eQVzz/h, for the isotope's tabulated quadrupole moment Q (Stone, IAEA, INDC(NDS)-0833, 2021). A site's number counts its element's sites in the structure's order.", "Spin–orbit coupling is left out, which can move the gradients at and beside Ta. In our tests it moved some heavy elements' by next to nothing, and Bi's in Bi₂Se₃ by over half."], "caution": "Some of these results are doubtful; see the notes after them.", "structure": {"cell": {"a": 9.385, "b": 5.419, "c": 13.909, "beta": 102.99}, "sites": [["Ta", "8f", 0.0544, 0.0841, 0.9109], ["Nb", "8f", 0.1136, 0.4181, 0.0909], ["Nb", "8f", 0.219, 0.4159, 0.4091], ["Ga", "4e", 0, 0.5889, 0.25], ["Ga", "8f", 0.1638, 0.0806, 0.2497], ["C", "4c", 0.25, 0.25, 0], ["C", "8f", 0.0825, 0.2476, 0.5]], "relaxed_in": "r²SCAN", "starting_structure": "a calculated one from the Open Quantum Materials Database"}, "values": {"sites": {"Ta": {"Vzz_1e21_V_per_m2": 8.19, "asymmetry": 0.05, "isotope": "181Ta", "quadrupole_coupling_size_MHz": 628, "highest_NQR_line_MHz": 135}, "Nb1": {"Vzz_1e21_V_per_m2": 3.37, "asymmetry": 0.07, "isotope": "93Nb", "quadrupole_coupling_size_MHz": 26.1, "highest_NQR_line_MHz": 4.34}, "Nb2": {"Vzz_1e21_V_per_m2": 3.37, "asymmetry": 0.06, "isotope": "93Nb", "quadrupole_coupling_size_MHz": 26.1, "highest_NQR_line_MHz": 4.34}, "Ga1": {"Vzz_1e21_V_per_m2": -13.3, "asymmetry": 0.06, "Vzz_axis": "at 39° to its shortest bond (to Ta)", "isotope": "69Ga", "quadrupole_coupling_size_MHz": 55.2, "highest_NQR_line_MHz": 27.6}, "Ga2": {"Vzz_1e21_V_per_m2": -13.4, "asymmetry": 0.06, "Vzz_axis": "at 39° to its shortest bond (to Ta)", "isotope": "69Ga", "quadrupole_coupling_size_MHz": 55.4, "highest_NQR_line_MHz": 27.7}, "C1": {"Vzz_1e21_V_per_m2": -0.26, "asymmetry": 0.44}, "C2": {"Vzz_1e21_V_per_m2": 0.16, "asymmetry": 0.5}}}, "ground_state": {"method": "r²SCAN", "program": "dft", "energy_above_hull_meV_per_atom": 4, "magnetic_order": "none"}, "notes_on_the_results": {"notes": ["By Löwdin's projections, Ga1's p orbital along the axis of Vzz holds 0.99 electrons, and the two across it 0.65 each on average; Ga2's p orbital along the axis of Vzz holds 0.99 electrons, and the two across it 0.64 each on average. These counts move charge from anions to cations, so they compare only between sites with like neighbours, and to about 0.03 electron. In our tests such counts followed large changes of a gradient, but not always those of about 10%.", "At Ta, Nb1, Nb2, C1 and C2, a coarser mesh of k-points may change the gradient by up to a quarter, or by 0.04 × 10²¹ V/m² where it is small."]}, "run_times": {"this_property": ["r²SCAN single point with electric field gradients, 2 runs (24 atoms): 34 s (300 k-points) and 60 s (576 k-points) on 16 vCPUs (Intel Xeon).", "r²SCAN single point (24 atoms, 300 k-points): 77 s on 16 vCPUs (Intel Xeon).", "Together these used 46 vCPU-minutes."]}}